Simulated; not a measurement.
{"step": "Mo(PhEt)2* → Mo(cyclo[C(CHCH3)CHCHCHCHCH])(PhEt)* + H*", "abbreviations": {"PhEt": "ethylbenzene, C8H10"}, "face": "Mo(110)", "about": "Part of a network of reactions for the thermal atomic layer deposition of Mo on itself. The slab was cut from the crystal at rev-vdW-DF2's lattice (a = 3.149 Å), and is 6.7 Å thick, with its lowest 50% of atoms held. In rev-vdW-DF2's tests of this slab with Cl, CO and an adatom, a finer k-mesh than the energies' moved an energy of adsorption by up to 0.03 eV (1.5%), a wider cell (where the site was the same) by 0.02 eV (0.8%), and more held layers by 0.02 eV (0.9%), where the percentages are of those energies' mean size. ", "method": "Plane-wave PAW DFT in our DFT code. rev-vdW-DF2 made the structures and vibrations, from starts that learned potentials proposed, and r²SCAN+rVV10, optB88-vdW and RPBE are single points on those structures. optB88-vdW is close kin to rev-vdW-DF2, so their agreement shows little, and RPBE has no dispersion, so it binds large fragments too weakly. A star marks what is adsorbed. Each fragment is alone in its cell on a clean face, where a film that grows is crowded and rough. Energies are electronic, with no zero-point energy unless they say so. The slab is Mo100, with its lowest 50 atoms held, in a cell of 1.75 nm² by 27.5 Å, with a dipole correction. Its k-mesh is 2×2 shifted for structures and 3×3 for energies, which are extrapolated from a Gaussian smearing of 0.2 eV. Each energy had a search for lower electronic states. rev-vdW-DF2's also tested for a magnet, and the other methods have spin only where it found one. Wavenumbers are with the slab held still, so by the reduced mass the stretch of a bond to one of its atoms is too low, by up to about half where that atom is much the lighter. Reactants and products are each at their lowest found, and apart, from runs that aren't among those timed here. For a metal complex that any cycle doses, a whole silane, H2, O2, O3 and N2O, that is only among the forms in which it lands from the gas. Free molecules and solids were relaxed in rev-vdW-DF2 too, in cells and meshes of their own, and each method has one cutoff for them and the slab. Atoms count as bonded within 1.22 times the sum of their covalent radii plus 0.1 Å, and hollows of different stacking aren't told apart.", "search": "The learned potential PET-MAD began 18 scans and 40 guesses with the bonds half made, and refined the lowest, which it also tried at 24 other places. Another learned potential climbed from 32 copies of the lowest tops. DFT tried 4 of the lowest paths, and a lower one may exist. Moves between sites and conformers are taken to be faster than the step. One calculator jumped between all these structures, which is the likely cause of any warning on its trajectory's energy.", "known_errors": ["Against 15 barriers of small molecules on Ru, Rh, Ir and NiAl, derived from measurements (three are those of functionals that match molecular beams, one of them RPBE), the mean absolute error was 0.41 eV (46% of the mean size) in rev-vdW-DF2, 0.50 (55%) in r²SCAN+rVV10, 0.35 (39%) in optB88-vdW and 0.16 (18%) in RPBE. On average rev-vdW-DF2 put the 7 from the gas 0.56 eV (77%) too low, the 5 splittings on the surface 0.29 eV (31%) too low and the 3 recombinations 0.28 eV (22%) too high. In rev-vdW-DF2, 29 differences between them of over 0.2 eV (0.87 on average) were 58% off, and 86% had the right sign. So rev-vdW-DF2 missed our pass mark (0.2 eV and 25%, with differences under 50% off and 85% right in sign). RPBE met it. Trends between faces are barely tested. No measured case had a halogen, a precursor or a large ligand, or was on Mo or a silicide.", "In all 26 whole reactions that were checked against tabulated enthalpies (of metal halides, carbonyls and RuO₄), all four methods put the way from the gaseous precursor to the film too far uphill, by a mean 1.6 to 1.9 eV a molecule (47% to 57% of the mean size). Their spread doesn't show this error, and how it's shared among the steps is unknown.", "A random 162 steps were searched again on PET-MAD alone, about three times as hard and from another seed. In rev-vdW-DF2 its top was over 0.1 eV lower (about 14% of a typical barrier) in 24, and that much higher in 11. Only 10 of the lower ones were converged saddles that lead to the products, and those were at most 0.5 eV lower.", "As a test of the program alone, VASP made r²SCAN+rVV10 single points on the same structures for 1099 steps of smaller fragments without spin. Its barriers differed from our DFT code's by a mean 0.004 eV (0.6% of their mean size), and by at most 0.03."], "outcome": "The top is a saddle that was converged on DFT's forces, with a negative curvature along its mode. DFT relaxations from its two sides gave the structures before and after it. Those could stop at 0.05 eV/Å, so either may be a shelf and no true minimum.", "top_above_the_reactants_eV": {"rev-vdW-DF2": 0.38, "r²SCAN+rVV10": 0.4, "optB88-vdW": 0.44, "RPBE": 0.46, "range": "0.08 eV, 19% of their mean size (0.06 eV without RPBE)"}, "top_above_the_free_molecule_eV": {"rev-vdW-DF2": -1.82, "r²SCAN+rVV10": -2.12, "optB88-vdW": -1.66, "RPBE": 0.68, "range": "2.80 eV, 178% of their mean size (0.46 eV without RPBE)", "signs": "differ, but only by RPBE's"}, "reaction_energy_eV": {"rev-vdW-DF2": -3.53, "r²SCAN+rVV10": -3.86, "optB88-vdW": -3.21, "RPBE": -2.18, "range": "1.68 eV, 53% of their mean size (0.65 eV without RPBE)", "signs": "agree"}, "rates": {"about": "By transition-state theory, at kT/h over the highest in free energy of the top and the two sides, with no tunnelling, diffusion or count of equivalent paths. Where two fragments meet, a constant is per site, and is to be multiplied by both coverages. The adsorbate's atoms vibrate harmonically on a rigid slab, with imaginary modes and those under 50 cm⁻¹ raised to that, which understates the entropy of what is loosely bound.", "°C": [200, 300, 400], "forward": {"rev-vdW-DF2_zero_point_change_to_the_top_eV": -0.14, "rev-vdW-DF2_prefactor_over_the_top_at_300_°C_per_s": "1.5e+13", "log10_rate_constant_per_s": {"rev-vdW-DF2": [10.6, 11.1, 11.5], "r²SCAN+rVV10": [10.4, 10.9, 11.4], "optB88-vdW": [9.9, 10.5, 11.0], "RPBE": [9.7, 10.4, 10.9], "range": [0.9, 0.7, 0.6], "range_without_RPBE": [0.7, 0.6, 0.5]}}, "backward": {"rev-vdW-DF2_zero_point_change_to_the_top_eV": 0.15, "rev-vdW-DF2_prefactor_over_the_top_at_300_°C_per_s": "3.8e+14", "log10_rate_constant_per_s": {"rev-vdW-DF2": [-28.7, -21.1, -15.7], "r²SCAN+rVV10": [-32.4, -24.1, -18.3], "optB88-vdW": [-26.0, -18.8, -13.8], "RPBE": [-15.2, -9.9, -6.2], "range": [17.2, 14.2, 12.1], "range_without_RPBE": [6.4, 5.3, 4.5]}}, "from_the_gas": {"about": "Of an ideal gas that is trapped at every collision, and then either leaves or takes this step, on 15 sites a nm².", "collisions_per_site_and_s_at_10_Pa": [4600.0, 4200.0, 3900.0], "log10_chance_per_collision": {"rev-vdW-DF2": [0.0, 0.0, 0.0], "r²SCAN+rVV10": [0.0, 0.0, 0.0], "optB88-vdW": [0.0, 0.0, 0.0], "RPBE": [-10.5, -9.5, -8.7], "range": [10.5, 9.5, 8.7], "range_without_RPBE": [0.0, 0.0, 0.0]}}}, "in_rev-vdW-DF2": {"apart": {"Mo(PhEt)2*": "C to 1 Mo (×3); C to 3 Mo; C to 2 Mo", "Mo(cyclo[C(CHCH3)CHCHCHCHCH])(PhEt)*": "Mo to 4 Mo; C to 1 Mo (×8); C to 2 Mo (×4); C to 3 Mo (×2); H to 1 Mo", "H*": "H to 3 Mo"}, "along_the_path": {"before": {"eV_against_the_top_on_the_structures_mesh": -0.2, "parting_C24–H26_Å": 1.14, "bonded": "H to 1 Mo; C to 1 Mo (×3); C to 2 Mo (×2)"}, "top": {"eV_against_the_top_on_the_structures_mesh": 0.0, "parting_C24–H26_Å": 1.47, "bonded": "C to 1 Mo (×5); H to 1 Mo; C to 2 Mo (×2)"}, "after": {"eV_against_the_top_on_the_structures_mesh": -0.53, "parting_C24–H26_Å": 2.36, "bonded": "C to 1 Mo (×5); H to 3 Mo; C to 2 Mo (×2)"}}, "at_the_top": {"bonds_to_the_slab_Å": {"C24–Mo(s)": [2.43], "H26–Mo(s)": [1.82], "C27–Mo(s)": [2.54], "C28–Mo(s)": [2.33], "C30–Mo(s)": [2.54, 2.69], "C32–Mo(s)": [2.28], "C34–Mo(s)": [2.54, 2.66], "C36–Mo(s)": [2.33]}, "own_bonds_Å": {"C2–C6": 1.53, "Mo1–C9": 2.25, "C6–C9": 1.51, "Mo1–C10": 2.25, "C9–C10": 1.43, "Mo1–C12": 2.26, "C10–C12": 1.42, "Mo1–C14": 2.28, "C12–C14": 1.43, "Mo1–C16": 2.26, "C14–C16": 1.42, "Mo1–C18": 2.26, "C9–C18": 1.43, "C16–C18": 1.43, "C20–C24": 1.52, "Mo1–C27": 2.45, "C24–C27": 1.47, "Mo1–C28": 2.31, "C27–C28": 1.48, "Mo1–C30": 2.35, "C28–C30": 1.46, "Mo1–C32": 2.23, "C30–C32": 1.47, "Mo1–C34": 2.36, "C32–C34": 1.47, "Mo1–C36": 2.32, "C27–C36": 1.48, "C34–C36": 1.47}, "bader_charge_e": -0.79, "bader_charges_e": {"Mo1": 1.11, "C2": 0.03, "C6": 0.07, "C9": -0.1, "C10": -0.13, "C12": -0.12, "C14": -0.12, "C16": -0.13, "C18": -0.13, "C20": 0.03, "C24": -0.09, "C27": -0.17, "C28": -0.29, "C30": -0.24, "C32": -0.32, "C34": -0.24, "C36": -0.29}, "work_function_eV": {"clean": 4.84, "with_it": 3.81}, "d_band_centre_of_the_bonded_atoms_when_clean_eV": -0.2, "largest_move_of_a_slab_atom_Å": 0.1, "wavenumbers_cm-1": "894i 33 37 42 68 78 82 97 102 136 149 167 176 217 222 232 239 248 252 284 326 348 359 365 377 402 415 426 456 479 494 522 527 531 557 596 610 632 658 667 710 737 760 780 800 806 822 824 847 868 875 918 928 944 957 975 981 1004 1006 1030 1052 1058 1061 1070 1099 1111 1118 1148 1167 1205 1244 1260 1264 1273 1317 1319 1320 1334 1349 1360 1364 1380 1384 1417 1422 1425 1433 1436 1442 1457 1462 1701 2906 2918 2941 2948 2968 2985 2993 2993 2994 3007 3019 3033 3057 3072 3077 3085 3087 3092 3101", "structure_Å": "Mo1 0.00 0.00 4.12; C2 -3.86 0.71 4.91; H3 -4.15 -0.17 5.51; H4 -3.60 0.35 3.90; H5 -4.75 1.34 4.81; C6 -2.72 1.50 5.55; H7 -3.04 1.84 6.55; H8 -2.53 2.42 4.96; C9 -1.41 0.77 5.71; C10 -0.19 1.53 5.76; H11 -0.23 2.61 5.65; C12 1.07 0.88 5.90; H13 1.99 1.47 5.90; C14 1.13 -0.54 6.03; H15 2.10 -1.04 6.10; C16 -0.07 -1.30 5.96; H17 -0.02 -2.39 6.01; C18 -1.33 -0.66 5.82; H19 -2.24 -1.26 5.76; C20 2.34 -3.05 3.31; H21 1.62 -3.74 2.84; H22 3.30 -3.58 3.37; H23 1.99 -2.82 4.34; C24 2.49 -1.76 2.52; H25 3.29 -1.13 2.93; H26 3.38 -2.32 1.48; C27 1.29 -0.95 2.27; C28 1.41 0.52 2.36; H29 2.36 0.97 2.67; C30 0.23 1.38 2.23; H31 0.34 2.44 2.49; C32 -1.11 0.79 2.35; H33 -1.98 1.42 2.56; C34 -1.24 -0.67 2.22; H35 -2.22 -1.10 2.49; C36 -0.06 -1.52 2.37; H37 -0.20 -2.55 2.69; Mo(s) 2.38 -1.69 0.09; Mo(s) 1.46 0.90 0.07; Mo(s) -1.32 0.91 0.08; Mo(s) -0.38 -1.70 0.07"}}, "notes": ["Mo(PhEt)2* is taken as it lands from the gas, with no full bond from its Mo to the slab. A form with one may be much lower, and may be the one in which it lands on another face.", "Whatever has over nine atoms other than H is in a wider cell than the rest. Each energy is taken against its own cell's clean slab.", "In RPBE the reactant lies above the free molecule at this structure, so that method's rates here mean little."], "doubts": ["Some of these results are doubtful; see the notes after them."], "notes_on_the_results": {"doubts": ["Mo(cyclo[C(CHCH3)CHCHCHCHCH])(PhEt)* has a ring that lies on the slab, and holds its Mo by only one carbon, so it's well on the way to splitting."]}, "run_times": ["a search for a fragment's poses with the learned potential PET-MAD (137 atoms): 719 s on 16 vCPUs (AMD EPYC).", "a search for a step's saddles with the learned potential PET-MAD (137 atoms): 713 s on 16 vCPUs (AMD EPYC).", "rev-vdW-DF2 search for a saddle and its ends in our DFT code, with the learned potential PET-MAD choosing the steps, 2 runs (137 atoms): 1,784 to 3,248 s each on 16 vCPUs (AMD EPYC).", "rev-vdW-DF2 relaxation of a slab in our DFT code (100 atoms): 112 s on 16 vCPUs (AMD EPYC).", "rev-vdW-DF2 single point on a slab in our DFT code, with a search for lower electronic states, 2 runs (100 atoms): 46 to 698 s each on 16 vCPUs (AMD EPYC).", "r²SCAN+rVV10 single point on a slab in our DFT code, with a search for lower electronic states, 2 runs (100 to 137 atoms): 342 to 361 s each on 16 vCPUs (AMD EPYC).", "optB88-vdW single point on a slab in our DFT code, with a search for lower electronic states, 2 runs (100 to 137 atoms): 82 to 182 s each on 16 vCPUs (AMD EPYC).", "RPBE single point on a slab in our DFT code, with a search for lower electronic states, 2 runs (100 to 137 atoms): 78 to 100 s each on 16 vCPUs (AMD EPYC).", "searches for saddles and their ends with a learned potential, and not DFT (137 atoms): 27 s on one shared H100.", "a run of our DFT code that needed more memory (137 atoms): 341 s on 16 vCPUs (AMD EPYC).", "rev-vdW-DF2 single point on a slab in our DFT code, with a search for lower electronic states (137 atoms): 329 s on 32 vCPUs (AMD EPYC).", "rev-vdW-DF2 force constants of an adsorbate by finite differences in our DFT code, 7 runs (137 atoms): 1,106 to 1,777 s each on 16 vCPUs (AMD EPYC, Intel Xeon)."]}